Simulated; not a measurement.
{"property": "core-level binding energies and their shifts (XPS)", "surface": "bare NiSi(010), in the setting Pnma, whose b is the shortest axis", "species": "Mo(CO)6 (hexacarbonylmolybdenum), after a reaction on the surface. It is split into C5MoO5 (bonded to the surface's Ni and Si) and CO (bonded to the surface's Ni). Within the adsorbate 1 Mo–C bond opened.", "structure_from": "r²SCAN+rVV10 in our DFT code relaxed it, after a search with a learned potential. That search was for the whole adsorbate and met this product on the way, so other products may lie lower, and the barrier to it wasn't calculated. In that functional it lies at -2.03 eV from the clean slab and the free adsorbate.", "series": ["Core levels of the products of the adsorption of the metal carbonyls on bare NiSi(010), in the setting Pnma, whose b is the shortest axis, changing the metal", "Core levels of the products of the adsorption of compounds of Mo on bare NiSi(010), in the setting Pnma, whose b is the shortest axis, changing the ligands", "Core levels of the products of the adsorption of Mo(CO)6 on bare silicides and aluminides, changing the compound"], "slab": "The slab was cut from the bulk crystal, with 5 atomic layers. The lowest 2 are held at the bulk's places. Here its cell has 40 Ni, 40 Si, Mo, 6 C and 6 O in all, on 1.13 nm², which makes 0.89 of the added species per nm². This five-layer slab takes a (1×2) distortion of up to 0.5 Å, which is calculated and not a measured one, and an adsorbate can change it. The clean face is metastable, as a rearranged form of a slab of 80 atoms lies about 0.1 eV lower in r²SCAN+rVV10.", "definition": "A binding energy is the energy that takes one electron out of that atom's core shell, with the other electrons relaxed and the nuclei held, as in the main line of an X-ray photoelectron spectrum (XPS). It counts from the Fermi level. For a shift from a gas, the clean face's work function is added. A shift is this line less the other, so that a positive one is a higher binding energy. Its initial-state part is the change in the depth of the shell's Kohn–Sham level without a hole, and its final-state part is the rest, which is negative where the hole is better screened. Satellites, multiplets and vibrations are left out.", "method": "Plane-wave PAW DFT in VASP 6.6.1, in r²SCAN, RPBE and PBEsol, all on that one structure, with a cutoff of 450 eV, real-space projectors, Gaussian smearing of 0.15 eV, a shifted 3×3 mesh, and the Coulomb kernel cut off across the vacuum. The PAW files are Ni, Si_GW, Mo_sv, C and O. Each energy is the difference of two self-consistent total energies, with and without the hole (ΔSCF). The hole is spherical and has no spin, and the rest of the core is frozen. The runs have no spin. The electron goes to the Fermi level. Our own classical correction, for a charge and its mirror image with the calculated dipole, takes out the repulsion of the hole's periodic images. Charges are Bader's, from critic2, and count the hole's own. They're only a rough guide to a shift, since a hole makes its atom's basin swell, and the border between two atoms of one element moves easily. So a species' gain of Bader electrons overstates what the hole draws from the slab, most of all where its atom is bonded to the surface. A bond here is a distance within about 0.4 Å of the sum of two covalent radii.", "scale": "The calculation gives only differences, so each functional is made to match one measured line of each element, which no shift depends on: Mo 3d5/2 at 227.9 eV from the Fermi level in molybdenum (as given by the X-Ray Data Booklet); C 1s at 290.84 eV in CH4 gas (as given by Wang and Chong, 2025); O 1s at 539.9 eV in H2O gas (as given by Ozaki et al., 2016); Ni 2p3/2 at 852.8 eV from the Fermi level in NiAl (as given by Hsu et al., 1988); Si 2p3/2 at 107.1 eV in SiH4 gas (our estimate from the 107.3 eV that Ozaki et al., 2016 give for Si 2p, which we take for the doublet's centre).", "known_errors": "Our lab check was on faces of metals, clean and with atoms or small molecules. r²SCAN missed 19 measured shifts of the substrate's own top atoms by 0.07 eV on average, or 20% of their mean size (RPBE by 0.06 eV and PBEsol by 0.06 eV), and by 0.1 at most, and had the right sign in 15 of the 15 of 0.2 eV or more. It missed 34 binding energies by 0.20 eV on average, or 0.05% (RPBE by 0.26 eV and PBEsol by 0.27 eV), and by 0.7 at most. In a change of those from one species or surface to another it missed by 0.29 eV, or 23% of the changes' mean size. That met our own marks. It had no case like this one, with such a species on this sort of substrate, so these values' errors may be larger. A transition metal's own line in a compound is less sure: r²SCAN missed 6 measured shifts of Ti, Cr, Fe and Co between gases by 0.45 eV on average, or 18% (HSE06 by 0.30 eV). The scale of Mo and Ni is set in a metallic crystal, and carries over to other materials less well. On such scales r²SCAN's binding energies of gases were off from measurements by -0.1 to +0.1 eV for Sn, -1.2 to -0.3 eV for Ti, -1.1 to -0.3 eV for Cr, +0.3 to +0.4 eV for Fe and +0.2 to +0.9 eV for Co (at most 0.3%), and no other element was tested. A distance between such a line and another element's has that error too, and shifts between like compounds should be surer. On the molecules by which we chose the PAW files, r²SCAN's shifts differed on average from those of all-electron PySCF, whose whole core relaxes, by 0.17 eV for Mo (3%; 4 molecules; 0.04 eV in the final-state part alone), 0.05 eV for C (1%; 10 molecules; 0.03 eV in the final-state part alone), 0.03 eV for O (2%; 8 molecules; 0.05 eV in the final-state part alone), 0.08 eV for Ni (8%; 3 molecules; 0.23 eV in the final-state part alone) and 0.18 eV for Si (7%; 6 molecules; 0.11 eV in the final-state part alone). In tests on Al, Cu or Ru, a line moved by 0.02 eV on average and 0.07 at most with the holes twice as far apart, at the same coverage (6 holes, in PBEsol); by 0.01 eV on average and 0.02 at most with a finer k-mesh (6 holes, in PBEsol); by 0.04 eV on average and 0.14 at most with a cutoff of 600 eV and exact projectors (6 holes, in r²SCAN). At the top of a tall species the holes' distance moved one by 0.11 eV. No thicker slab of a metal was tested. No shift of a surface species from a free molecule was checked against measurements, and such a one also has the error of the face's vacuum level. The lines are for this coverage, and include the field of the species in the other cells. In three PBEsol tests outside metals, a quarter of the coverage moved a line by 0.14 to 0.37 eV, or 14 to 27% of the species' change to the vacuum level. A line also depends on its structure: bonds 0.02 Å shorter moved one molecule's Hf 4f by 0.22 eV.", "substrate": {"about": "Its own lines are of a hole in a supercell of 96 atoms of the bulk crystal, at the slab's calculated lattice. The scales' crystals have lattices of their own, so even a pure metal's line can differ a little from the one that sets its scale.", "binding_energy_eV": {"Ni 2p3/2": {"r²SCAN": 853.74, "RPBE": 853.68, "PBEsol": 853.66}, "Si 2p3/2": {"r²SCAN": 99.57, "RPBE": 99.68, "PBEsol": 99.77}}, "clean_face's_work_function_eV": {"r²SCAN": 4.72, "RPBE": 4.54, "PBEsol": 4.73}, "work_function_with_the_species_in_r²SCAN_eV": 4.96}, "lines": [{"line": "Mo 3d5/2", "atom": "Mo1", "which_is": "Mo in C5MoO5, bonded to 5 C, and to Si and 2 Ni of the surface", "atoms_like_it_with_itself": 1, "bond_lengths_ang": {"C": [2.01, 2.03, 2.05, 2.05, 2.08], "surface Si": [2.59], "surface Ni": [2.88, 2.98]}, "height_over_the_clean_face's_outermost_heavy_atom_ang": 2.5, "binding_energy_eV": {"r²SCAN": 228.12, "RPBE": 228.12, "PBEsol": 228.06}, "shifts": [{"from": "free Mo(CO)6's Mo bonded to 6 C", "eV": {"r²SCAN": -2.01, "RPBE": -2.05, "PBEsol": -2.0}, "initial-state_part_in_r²SCAN_eV": 0.18, "final-state_part_in_r²SCAN_eV": -2.19}], "in_r²SCAN": {"bader_charge_without_and_with_the_hole_e": [1.24, 0.89], "species'_gain_of_bader_electrons_with_the_hole": 0.83, "correction_for_the_hole's_images_already_included_eV": -0.02}}, {"line": "C 1s", "atom": "C2", "which_is": "C in CO, bonded to O, and to Ni of the surface", "atoms_like_it_with_itself": 1, "bond_lengths_ang": {"O": [1.14], "surface Ni": [1.78]}, "height_over_the_clean_face's_outermost_heavy_atom_ang": 2.0, "binding_energy_eV": {"r²SCAN": 286.29, "RPBE": 286.1, "PBEsol": 286.33}, "shifts": [{"from": "free Mo(CO)6's C bonded to O and Mo", "eV": {"r²SCAN": -2.39, "RPBE": -2.42, "PBEsol": -2.34}, "initial-state_part_in_r²SCAN_eV": 0.02, "final-state_part_in_r²SCAN_eV": -2.41}], "in_r²SCAN": {"bader_charge_without_and_with_the_hole_e": [0.97, 0.34], "species'_gain_of_bader_electrons_with_the_hole": 1.08, "correction_for_the_hole's_images_already_included_eV": 0.0}}, {"line": "O 1s", "atom": "O3", "which_is": "O in C5MoO5, bonded to C", "atoms_like_it_with_itself": 5, "bond_lengths_ang": {"C": [1.14]}, "height_over_the_clean_face's_outermost_heavy_atom_ang": 5.6, "doubt": "The hole draws much of an electron from the slab, although it lies over 4 Å above the surface. That state may be weak in a spectrum, whose main line would then lie higher.", "binding_energy_eV": {"r²SCAN": 532.79, "RPBE": 532.71, "PBEsol": 532.8}, "shifts": [{"from": "free Mo(CO)6's O bonded to C", "eV": {"r²SCAN": -2.28, "RPBE": -2.32, "PBEsol": -2.27}, "initial-state_part_in_r²SCAN_eV": -0.11, "final-state_part_in_r²SCAN_eV": -2.17}], "in_r²SCAN": {"bader_charge_without_and_with_the_hole_e": [-1.12, -0.72], "species'_gain_of_bader_electrons_with_the_hole": 0.78, "range_of_the_like_atoms'_initial-state_shifts_from_this_one_eV": [-0.11, 0.03], "correction_for_the_hole's_images_already_included_eV": -0.06}}, {"line": "C 1s", "atom": "C4", "which_is": "C in C5MoO5, bonded to O and Mo", "atoms_like_it_with_itself": 5, "bond_lengths_ang": {"O": [1.15], "Mo": [2.05]}, "height_over_the_clean_face's_outermost_heavy_atom_ang": 2.7, "binding_energy_eV": {"r²SCAN": 286.17, "RPBE": 285.99, "PBEsol": 286.2}, "shifts": [{"from": "free Mo(CO)6's C bonded to O and Mo", "eV": {"r²SCAN": -2.5, "RPBE": -2.53, "PBEsol": -2.47}, "initial-state_part_in_r²SCAN_eV": 0.01, "final-state_part_in_r²SCAN_eV": -2.51}], "in_r²SCAN": {"bader_charge_without_and_with_the_hole_e": [0.85, 0.21], "species'_gain_of_bader_electrons_with_the_hole": 0.89, "range_of_the_like_atoms'_initial-state_shifts_from_this_one_eV": [-0.02, 0.06], "correction_for_the_hole's_images_already_included_eV": -0.01}}, {"line": "O 1s", "atom": "O5", "which_is": "O in CO, bonded to C", "atoms_like_it_with_itself": 1, "bond_lengths_ang": {"C": [1.14]}, "height_over_the_clean_face's_outermost_heavy_atom_ang": 3.1, "binding_energy_eV": {"r²SCAN": 532.79, "RPBE": 532.72, "PBEsol": 532.82}, "shifts": [{"from": "free Mo(CO)6's O bonded to C", "eV": {"r²SCAN": -2.27, "RPBE": -2.31, "PBEsol": -2.24}, "initial-state_part_in_r²SCAN_eV": -0.14, "final-state_part_in_r²SCAN_eV": -2.13}], "in_r²SCAN": {"bader_charge_without_and_with_the_hole_e": [-1.13, -0.7], "species'_gain_of_bader_electrons_with_the_hole": 0.97, "correction_for_the_hole's_images_already_included_eV": -0.01}}, {"line": "Ni 2p3/2", "atom": "Ni6", "which_is": "surface Ni bonded to 5 Si, and to Mo of the species", "atoms_like_it_with_itself": 1, "bond_lengths_ang": {"Si": [2.31, 2.32, 2.39, 2.39, 2.68], "species Mo": [2.98]}, "height_over_the_clean_face's_outermost_heavy_atom_ang": 0.0, "binding_energy_eV": {"r²SCAN": 852.78, "RPBE": 852.76, "PBEsol": 852.77}, "shifts": [{"from": "the substrate's own line", "eV": {"r²SCAN": -0.96, "RPBE": -0.92, "PBEsol": -0.9}, "initial-state_part_in_r²SCAN_eV": -0.76, "final-state_part_in_r²SCAN_eV": -0.2}], "in_r²SCAN": {"bader_charge_without_and_with_the_hole_e": [-0.25, 0.08], "correction_for_the_hole's_images_already_included_eV": 0.0}}, {"line": "Si 2p3/2", "atom": "Si7", "which_is": "surface Si bonded to 4 Ni and Si, and to Mo of the species", "atoms_like_it_with_itself": 1, "bond_lengths_ang": {"Ni": [2.27, 2.33, 2.34, 2.39], "Si": [2.46], "species Mo": [2.59]}, "height_over_the_clean_face's_outermost_heavy_atom_ang": 0.0, "binding_energy_eV": {"r²SCAN": 99.33, "RPBE": 99.44, "PBEsol": 99.57}, "shifts": [{"from": "the substrate's own line", "eV": {"r²SCAN": -0.23, "RPBE": -0.23, "PBEsol": -0.2}, "initial-state_part_in_r²SCAN_eV": -0.08, "final-state_part_in_r²SCAN_eV": -0.15}], "in_r²SCAN": {"bader_charge_without_and_with_the_hole_e": [0.3, -0.5], "correction_for_the_hole's_images_already_included_eV": 0.0}}, {"line": "Ni 2p3/2", "atom": "Ni8", "which_is": "surface Ni bonded to 5 Si, and to C of the species", "atoms_like_it_with_itself": 1, "bond_lengths_ang": {"Si": [2.35, 2.42, 2.53, 2.56, 2.61], "species C": [1.78]}, "height_over_the_clean_face's_outermost_heavy_atom_ang": 0.2, "binding_energy_eV": {"r²SCAN": 853.48, "RPBE": 853.46, "PBEsol": 853.46}, "shifts": [{"from": "the substrate's own line", "eV": {"r²SCAN": -0.26, "RPBE": -0.22, "PBEsol": -0.2}, "initial-state_part_in_r²SCAN_eV": 0.0, "final-state_part_in_r²SCAN_eV": -0.26}], "in_r²SCAN": {"bader_charge_without_and_with_the_hole_e": [-0.03, 0.23], "correction_for_the_hole's_images_already_included_eV": 0.0}}, {"line": "Ni 2p3/2", "atom": "Ni9", "which_is": "surface Ni bonded to 4 Si, and to Mo of the species", "atoms_like_it_with_itself": 1, "bond_lengths_ang": {"Si": [2.23, 2.27, 2.27, 2.34], "species Mo": [2.88]}, "height_over_the_clean_face's_outermost_heavy_atom_ang": 0.1, "binding_energy_eV": {"r²SCAN": 852.94, "RPBE": 852.9, "PBEsol": 852.9}, "shifts": [{"from": "the substrate's own line", "eV": {"r²SCAN": -0.8, "RPBE": -0.78, "PBEsol": -0.77}, "initial-state_part_in_r²SCAN_eV": -0.81, "final-state_part_in_r²SCAN_eV": 0.01}], "in_r²SCAN": {"bader_charge_without_and_with_the_hole_e": [-0.48, -0.08], "correction_for_the_hole's_images_already_included_eV": 0.0}}], "agreement_of_the_functionals": {"shifts_whose_sign_they_agree_on": 9, "shifts_whose_sign_they_disagree_on": 0, "their_mean_span": "0.06 eV, or 4% of the shifts' mean size"}, "clean_face's_top_atoms'_binding_energies_in_r²SCAN_eV": ["Si bonded to 4 Ni and Si, 0.0 Å deep: 98.99", "Ni bonded to 4 Si, 0.0 Å deep: 852.90", "Si bonded to 5 Ni, 0.0 Å deep: 99.49", "Ni bonded to 5 Si, 0.1 Å deep: 852.82", "Ni bonded to 6 Si, 1.4 Å deep: 853.49", "Si bonded to 6 Ni and Si, 1.7 Å deep: 99.35", "Ni bonded to 6 Si, 2.0 Å deep: 853.55"], "structure": {"about": "In Å, with z along the outward normal. The atoms with lines are numbered, and the rest of the species and the slab's nearest atoms follow.", "cell_ang": [[10.179, 0.0, 0.0], [0.0, 11.095, 0.0], [0.0, 0.0, 23.0]], "atoms": ["Mo1 0.00 0.00 0.00", "C2 -4.21 1.69 -0.46", "O3 -0.18 -0.46 3.11", "C4 2.01 0.32 0.19", "O5 -4.27 1.80 0.67", "Ni6 0.98 1.43 -2.42", "Si7 0.12 -0.80 -2.46", "Ni8 -4.09 1.58 -2.24", "Ni9 -1.55 0.73 -2.32", "C -1.98 -0.53 -0.08", "O -3.02 -1.01 0.05", "C 0.35 -2.00 -0.02", "O 0.50 -3.13 0.09", "C -0.42 1.99 0.42", "O -0.66 3.04 0.81", "C -0.11 -0.26 1.99", "O 3.14 0.42 0.39", "Si -0.58 1.64 -4.11", "Si -3.01 -0.11 -3.84", "Si 2.77 2.91 -2.46", "Ni -1.45 -1.82 -3.85", "Ni 1.09 -2.40 -3.87", "Si -2.22 2.97 -2.51", "Si 1.99 -0.15 -3.90", "Si -5.62 1.65 -4.11", "Si -4.98 -0.78 -2.53", "Ni 1.13 3.09 -4.35", "Ni -3.93 3.09 -4.31", "Si -4.83 4.07 -2.48", "Ni 3.53 0.67 -2.46", "Si 0.31 4.03 -2.44", "Ni 0.98 6.24 -2.47", "Si 0.16 -1.27 -5.68", "Ni 1.01 0.93 -5.73", "Si 2.69 7.65 -2.49", "Ni -1.52 0.25 -5.70", "Ni -4.06 0.92 -5.71", "Si -2.39 -3.44 -2.43"]}, "run_times": ["the ground state of a slab in VASP, in PBEsol and then RPBE and then r²SCAN (93 atoms): 2,266 s on 16 vCPUs (Intel Xeon).", "a core hole of a slab in VASP, in PBEsol and then RPBE and then r²SCAN, 9 runs (93 atoms): 1,343 to 5,175 s each on 16 vCPUs (AMD EPYC, Intel Xeon)."]}